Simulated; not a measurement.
{"formula": "CsAgIrCl6", "space_group": "P312", "property": "relaxed structure and formation energy", "method": {"name": "r²SCAN+rVV10", "program": "Our DFT code, and our DFT code for spin–orbit coupling, in r²SCAN's locally collinear form", "known_error": "On compounds with a large volume per atom in our tests, it missed measured formation enthalpies by 0.06 eV per atom and volumes by 1.7% on average. Its competing phases and elements may have used any of our builds. Put on one zero, their energies agreed within 0.13 meV per atom in nine of ten, but about one magnetic run in fifty ended in another state."}, "notes": ["A learned potential took the relaxation's first steps, and DFT finished it. No distortion of lower symmetry was looked for, except any that an order of spins or orbitals brings, so the crystal may be unstable against one.", "The values with spin–orbit coupling rest on a further run, with no atom moved and the spins started along c. All the others leave it out. In our tests on six compounds, our DFT code and VASP differed by 0.01 eV per atom on average in the coupling's effect on the formation energy.", "The hull is built from a list of measured and predicted phases of these elements, in the same method. Most of those were relaxed by a learned potential and then loosely by DFT, which in a few left the potential's cell as it was.", "In our tests the cohesive energies of 22 transition metals missed by 0.4 eV per atom on average, and a compound carries its elements' errors in proportion.", "The states at the Fermi level are averaged over about 0.1 eV.", "The formation energy is relative to bcc Cs, fcc Ag, fcc Ir and Cl₂ molecules.", "Our list of phases has no other structure of this formula, so none was compared.", "Its two gaps alone don't show whether spin–orbit coupling has inverted the bands.", "Without a U, r²SCAN+rVV10 can turn an insulating oxide or halide with moments into a metal.", "The magnetic orders were compared without spin–orbit coupling, which is strong on Ir, and can change which is lowest.", "r²SCAN+rVV10 can give a metal moments that are too large, or that the real one lacks, and can choose the wrong order."], "caution": "Some of these results are doubtful; see the notes after them.", "values": {"formation_energy_eV_per_atom": -1.049, "energy_above_hull_meV_per_atom": 78, "cohesive_energy_eV_per_atom": 3.21, "band_gap_eV": 0.0, "states_at_fermi_level_per_eV_per_atom": 0.99, "unenhanced_sommerfeld_coefficient_mJ_per_K2_per_mol_of_atoms": 2.33, "density_g_per_cm3": 3.81, "volume_Å3_per_atom": 31.26, "magnetic_order": "ferromagnetic", "kind_of_order_is_decided_in_this_method": false, "net_moment_μB_per_formula_unit": 1.0, "formation_energy_with_spin_orbit_eV_per_atom": -1.068, "band_gap_with_spin_orbit_eV": 0.1, "dimensions_of_bonding": 3, "is_polar": false, "nearest_neighbours_Å": {"Ir–Cl": 2.33, "Ag–Cl": 2.66, "Cs–Cl": 3.41}, "neighbours": {"Cs": "6 Cl at 3.41 Å", "Ag": "6 Cl at 2.66 Å [AgCl₆ octahedron, angles 75 to 97°]", "Ir": "6 Cl at 2.33 Å [IrCl₆ octahedron]", "Cl": "1 Ir at 2.33 Å, 1 Ag at 2.66 Å (Ir–Cl–Ag 98°) and 1 Cs at 3.41 Å"}, "shortest_distances_of_other_pairs_Å": {"Ag–Ir": 3.78}, "lowest_mixture_of_other_formulas": [{"formula": "Ag2IrCl6", "space_group": "R-3", "share_of_atoms": 0.5, "formation_energy_eV_per_atom": -0.705, "structure_is_by_analogy": true}, {"formula": "Cs2IrCl6", "space_group": "Fm-3m", "share_of_atoms": 0.5, "formation_energy_eV_per_atom": -1.55, "structure_is_from": "the Materials Project"}], "energy_above_that_mixture_meV_per_atom": 78}, "structure": {"cell": {"a": 6.554, "c": 7.565}, "sites": [["Cs", "1a", 0, 0, 0], ["Ag", "1d", "1/3", "2/3", 0.5], ["Ir", "1f", "2/3", "1/3", 0.5], ["Cl", "6l", 0.3801, 0.0385, 0.6773]], "relaxed_in": "r²SCAN+rVV10", "before_relaxation": {"source": "a calculated one from the Alexandria database", "space_group": "P312", "cell": {"a": 6.784, "c": 7.576}, "sites": [["Cs", "1a", 0, 0, 0], ["Ag", "1d", "1/3", "2/3", 0.5], ["Ir", "1f", "2/3", "1/3", 0.5], ["Cl", "6l", 0.3889, 0.044, 0.677]]}}, "notes_on_the_results": {"notes": ["Through its 6 Cl, Ag shares edges with 3 Ir. Through its 6 Cl, Ir shares edges with 3 Ag. That count leaves out Cs.", "The magnetic order is undecided, since the lowest states are too close to rank with confidence.", "The Ag and Ir ions lie on a symmetry axis and, by a rough count from the net moment, may have their d level partly filled. Uniform strains that split it led to no clearly lower state, but no run started from a Jahn–Teller distortion that alternates from ion to ion. So r²SCAN+rVV10 could have missed a gap that needs such a distortion, or an order of the orbitals or charges.", "Spin–orbit coupling takes its largest spin moment from 0.34 to 0.11 μB.", "The run with the coupling has a gap of 0.10 eV, and the ground state has none without it, where one under 0.05 eV counts as none.", "With spin–orbit coupling, Ir's spin density can point many ways within each atom, and r²SCAN has no unique form for that. The run with it takes the locally collinear form, which follows the spin's direction at each point. The gap and Ir's spin can depend strongly on that choice, and on the code. The projected form, which is our DFT code's default and takes only the spin along one axis, tends to give narrower gaps, and the multicollinear form wider ones. None is known to be the most accurate. We haven't tested this form's energies or densities of states against another code."]}, "run_times": {"relaxation_and_ground_state": ["The learned potential PET-MAD, first guess at the structure, which DFT may not use (9 atoms): 12 s on 4 vCPUs (Intel Xeon).", "Our DFT code, r²SCAN+rVV10 single point, 6 runs (9 atoms): from 16 s (5×5×5 k-mesh, light settings) to 33 s (150 k-points, spin-polarised, light settings) on 4 vCPUs (Intel Xeon), summing to 2.4 min.", "Our DFT code, r²SCAN+rVV10 single point, 15 runs (spin-polarised): from 7 s (9 atoms, 192 k-points, light settings) to 98 s (18 atoms, 90 k-points, light settings) on 16 vCPUs, summing to 6.3 min.", "Our DFT code, r²SCAN+rVV10 relaxation (9 atoms, 150 k-points, spin-polarised, 5 steps): 20 s on 16 vCPUs (Intel Xeon).", "Our DFT code, r²SCAN+rVV10 single point with band energies, 3 runs (9 atoms, 8×8×8 k-mesh, spin-polarised): from 28 s (bands at 37 k-points) to 2.2 min (bands at 113 k-points) on 16 vCPUs (Intel Xeon), summing to 3.4 min.", "Our DFT code, r²SCAN+rVV10 single point (9 atoms, 81 k-points, with the density of states on a finer mesh, spin-polarised): 19 s on 16 vCPUs (Intel Xeon).", "Our DFT code, r²SCAN+rVV10+SOC single point (9 atoms, 81 k-points, with the density of states on a finer mesh): 3.0 min on 16 vCPUs (Intel Xeon).", "Our DFT code, r²SCAN+rVV10+SOC single point with band energies (9 atoms, 81 k-points, bands at 17 k-points, with a search for the band edges over many further k-points): 55 s on 16 vCPUs (Intel Xeon).", "Together these used 4.0 vCPU-hours."]}}